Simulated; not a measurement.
{"formula": "CdBeS2", "space_group": "I-42d", "property": "point defect", "of": {"defect": "interstitial Cd"}, "method": {"name": "r²SCAN supercell at one k-point, searched from several starting structures in PBEsol, corrected for its size, and set against HSE06's band edges", "program": "VASP 6.6.1, with our DFT code for the band edges and the permittivity, and pydefect 0.10.1 for the correction"}, "notes": ["Charges from +2 to −4 were calculated, in a supercell of 48 atoms whose images lie 10.0 Å apart. There, at one mean-value k-point, away from Γ, VASP relaxed 16 defect structures with PBEsol, and then, with r²SCAN, the best at each charge that the defect held. A relaxation stops, often at its first step in the second functional, once it is predicted to gain under 4 meV more in the first or 8 meV in the second, and that gain is counted. One that runs out of steps may have up to 50 meV left. The size correction (after Kumagai and Oba) uses a static permittivity of 8.9 to 9.0 by axis.", "Each charge's spin was chosen at a k-point that splits degenerate levels, and in PBEsol unless another came close there, so a higher one may be the true one. Only its likeliest places were calculated, so a lower one may have been missed. Only the nearest neighbours are listed, so longer bonds may be left out.", "The remaining notes are on the crystal's structure and ground state.", "The gap in r²SCAN is typically 20 to 30% too narrow, by our tests."], "caution": "Some of these results are doubtful; see the notes after them.", "structure": {"cell": {"a": 5.47, "c": 10.183}, "sites": [["Cd", "4a", 0, 0, 0], ["Be", "4b", 0, 0, 0.5], ["S", "8d", 0.3137, 0.25, 0.125]], "relaxed_in": "r²SCAN", "starting_structure": "a calculated one from the Alexandria database"}, "values": {"stable_charges": null, "transition_levels": null, "formation_energy_with_fermi_level_at_valence_band_top_eV": null, "formation_energy_with_fermi_level_in_mid_gap_eV": null}, "ground_state": {"method": "r²SCAN", "program": "our DFT code", "energy_above_hull_meV_per_atom": 36, "magnetic_order": "none"}, "notes_on_the_results": {"notes": ["The band edges are HSE06's, by our DFT code, 3.5 eV apart. Aligned by the mean electrostatic potential, HSE06's valence-band top lies 0.42 eV below r²SCAN's, and its conduction-band bottom 0.13 eV above r²SCAN's, whose gap is 2.98 eV with the supercell's settings. Unless it is said below, a deep level stays put while those edges move, so its depth changes by that edge's shift.", "The defect's levels aren't settled, since at a charge of −3 the whole cell rearranged. Started from the same rearrangement, the perfect supercell gains nothing that matters in PBEsol, so the rearrangement is the defect's own, and reaches too far for this cell.", "The study goes on without counting those runs of the defect, so none of the numbers below is settled. That leaves no calculated state at a charge of −3, though one there may be stable. It may lie far lower, so any formation energy below may be far too high, and any charge beyond those that were calculated is a guess. As the Fermi level rises through the gap, the defect's charge goes from +2 to +1, then 0, then −1. (+2/+1) lies 2.36 eV above the valence-band top and 1.16 eV below the conduction-band bottom. (+1/0) lies 2.39 eV above the valence-band top and 1.14 eV below the conduction-band bottom. (0/−1) lies 3.44 eV above the valence-band top and 0.08 eV below the conduction-band bottom.", "At a charge of +2, it has 4 S at 2.38 to 2.70 Å and 1 Cd at 2.82 Å, and one Cd atom has moved 1.2 Å away from it. At a charge of +1, with one unpaired electron and 83% of the atoms' spin on two Cd and three S, it has 3 S at 2.44 to 2.79 Å, 1 Cd at 2.62 Å and 2 Be at 2.81 to 2.86 Å, and one Cd atom has moved 1.3 Å away from it. At a charge of 0, it has 3 S at 2.49 to 2.81 Å, 2 Cd at 2.54 to 2.98 Å and 2 Be at 2.81 to 2.86 Å, and one Cd atom has moved 1.3 Å away from it. At a charge of −1, with one unpaired electron and 47% of the atoms' spin on four Cd, it has 3 S at 2.50 to 2.89 Å, 2 Cd at 2.57 to 2.86 Å and 2 Be at 2.88 Å, and one Cd atom has moved 1.4 Å away from it.", "Formation energy, not settled: 2.98 eV with the Fermi level in mid-gap (−0.55 eV at the valence-band top and 4.12 eV at the conduction-band bottom), under the conditions of growth that favour the defect most, with a chemical potential, counted from the element at 0 K, of 0.00 eV for Cd, in equilibrium with elemental Cd. Under the conditions that favour it least, it costs 1.62 eV more. Where the energy is below zero, the defect would form until it had moved the Fermi level. These energies put the crystal 36 meV per atom above its competing phases of other formulas, so it is taken as level with them, which narrows the chemical potentials' range or fixes them.", "At a charge of +1 the defect can capture a hole from the valence-band top, which frees 2.36 eV. Its luminescence isn't settled, since its levels aren't, so these numbers are only for information. The atoms then rearrange, by 43.7 amu^½ Å in mass-weighted distance, and give 0.97 eV to phonons, so the emission peaks at 1.39 eV. Of that relaxation, 0.18 eV is the correction for the cell's size, mostly for the ions' polarisation beyond it. The motion and its forces are only those within the cell. An atom moves by 1.5 Å or more, so that distance is too long if a like site lies nearer. By the forces that set off that motion, the phonons' mean energy is 24 meV, and so the Huang–Rhys factor is 40. That makes the band 0.36 eV wide at half its height in the cold, and 0.55 eV at 300 K. The two states' parabolas cross 0.50 eV up, which is the classical barrier to capture without light. Any error in HSE06's gap passes into these energies.", "At a charge of −4 at least one starting structure didn't settle, or rearranged the whole cell, and is left out.", "These further numbers aren't settled. A state at a charge of −3 isn't counted, since the whole cell rearranged. If it is counted, then by r²SCAN's own states, at +2, +1, 0, −1, −2, −3 and −4, the uncounted state at a charge of −3 misses being stable by 1.02 eV."], "on_the_method": {"known_error": "This sort of defect wasn't checked systematically, but donors' levels deeper than 0.1 eV were 0.4 eV from measured ones on average, and anion vacancies' 0.6 eV; formation energies were 0.5 eV off for Schottky and Frenkel pairs, nearly all in halides, and a like calculation of neutral oxygen vacancies was 0.8 eV off."}}, "run_times": {"this_property": ["Our DFT code, r²SCAN single point (8 atoms, 75 k-points): 7 s on 4 vCPUs (Intel Xeon).", "Our DFT code, HSE06 single point (8 atoms, 75 k-points): 28 s on 16 vCPUs (Intel Xeon).", "Our DFT code, r²SCAN single point with band energies (8 atoms, 147 k-points, bands at 4 k-points): 8 s on 4 vCPUs (Intel Xeon).", "Our DFT code, r²SCAN DFPT Γ-point phonons, permittivity and Born charges with their ground state (8 atoms, 5×5×5 k-mesh, further k-points of its own for the field's response): 19 s on 16 vCPUs (AMD EPYC).", "pydefect, finite-size charge corrections, 22 runs: 2 to 5 s each on 4 vCPUs (Intel Xeon), summing to 62 s.", "Its runs, timed or not, include those on the perfect crystal, and any on an element, but not those behind its hull of competing phases."]}}